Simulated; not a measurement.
{"step": "Ru(C2H5)Cl3* → RuCl3* + C2H5*", "face": "RuAl(110)", "about": "Part of a network of reactions for the thermal atomic layer deposition of RuAl on itself. The slab was cut from the crystal at rev-vdW-DF2's lattice (a = 2.993 Å), and is 6.3 Å thick, with its lowest 50% of atoms held and Al and Ru outermost. In rev-vdW-DF2 its surface energy is 42% above that of the lowest face that was tried, (100), at chemical potentials midway between those of the film's equilibria with its two neighbouring solids. In rev-vdW-DF2's tests of this slab with Cl, CO and an adatom, a finer k-mesh than the energies' moved an energy of adsorption by up to 0.007 eV (0.4%), a wider cell (where the site was the same) by 0.01 eV (0.6%), and more held layers by 0.05 eV (2.7%), where the percentages are of those energies' mean size. The clean slab has no moment in rev-vdW-DF2, but r²SCAN+rVV10 has a magnetic state that is 1 meV an atom lower, which isn't used.", "method": "Plane-wave PAW DFT in our DFT code. rev-vdW-DF2 made the structures and vibrations, from starts that learned potentials proposed, and r²SCAN+rVV10, optB88-vdW and RPBE are single points on those structures. optB88-vdW is close kin to rev-vdW-DF2, so their agreement shows little, and RPBE has no dispersion, so it binds large fragments too weakly. A star marks what is adsorbed. Each fragment is alone in its cell on a clean face, where a film that grows is crowded and rough. Energies are electronic, with no zero-point energy unless they say so. The slab is Al32Ru32, with its lowest 32 atoms held, in a cell of 1.01 nm² by 22.5 Å, with a dipole correction. Its k-mesh is 2×2 shifted for structures and 3×3 for energies, which are extrapolated from a Gaussian smearing of 0.2 eV. Each energy had a search for lower electronic states. rev-vdW-DF2's also tested for a magnet, and the other methods have spin only where it found one. Wavenumbers are with the slab held still, so by the reduced mass the stretch of a bond to one of its atoms is too low, by up to about half where that atom is much the lighter. Reactants and products are each at their lowest found, and apart, from runs that aren't among those timed here. Atoms count as bonded within 1.22 times the sum of their covalent radii plus 0.1 Å, and hollows of different stacking aren't told apart.", "search": "The learned potential PET-MAD began 18 scans and 40 guesses with the bonds half made, and refined the lowest, which it also tried at 24 other places. Another learned potential climbed from 32 copies of the lowest tops. DFT tried 4 of the lowest paths, and a lower one may exist. Moves between sites and conformers are taken to be faster than the step. One calculator jumped between all these structures, which is the likely cause of any warning on its trajectory's energy.", "known_errors": ["Against 15 barriers of small molecules on Ru, Rh, Ir and NiAl, derived from measurements (three are those of functionals that match molecular beams, one of them RPBE), the mean absolute error was 0.41 eV (46% of the mean size) in rev-vdW-DF2, 0.50 (55%) in r²SCAN+rVV10, 0.35 (39%) in optB88-vdW and 0.16 (18%) in RPBE. On average rev-vdW-DF2 put the 7 from the gas 0.56 eV (77%) too low, the 5 splittings on the surface 0.29 eV (31%) too low and the 3 recombinations 0.28 eV (22%) too high. In rev-vdW-DF2, 29 differences between them of over 0.2 eV (0.87 on average) were 58% off, and 86% had the right sign. So rev-vdW-DF2 missed our pass mark (0.2 eV and 25%, with differences under 50% off and 85% right in sign). RPBE met it. Trends between faces are barely tested. No measured case had a halogen, a precursor or a large ligand, or was on Mo or a silicide.", "In all 26 whole reactions that were checked against tabulated enthalpies (of metal halides, carbonyls and RuO₄), all four methods put the way from the gaseous precursor to the film too far uphill, by a mean 1.6 to 1.9 eV a molecule (47% to 57% of the mean size). Their spread doesn't show this error, and how it's shared among the steps is unknown.", "A random 162 steps were searched again on PET-MAD alone, about three times as hard and from another seed. In rev-vdW-DF2 its top was over 0.1 eV lower (about 14% of a typical barrier) in 24, and that much higher in 11. Only 10 of the lower ones were converged saddles that lead to the products, and those were at most 0.5 eV lower.", "As a test of the program alone, VASP made r²SCAN+rVV10 single points on the same structures for 1099 steps of smaller fragments without spin. Its barriers differed from our DFT code's by a mean 0.004 eV (0.6% of their mean size), and by at most 0.03."], "outcome": "The top is a saddle that was converged on DFT's forces, with a negative curvature along its mode. DFT relaxations from its two sides gave the structures before and after it. Those could stop at 0.05 eV/Å, so either may be a shelf and no true minimum.", "top_above_the_reactants_eV": {"rev-vdW-DF2": 0.61, "r²SCAN+rVV10": 0.6, "optB88-vdW": 0.65, "RPBE": 0.71, "range": "0.11 eV, 17% of their mean size (0.05 eV without RPBE)"}, "reaction_energy_eV": {"rev-vdW-DF2": 0.34, "r²SCAN+rVV10": 0.28, "optB88-vdW": 0.49, "RPBE": 0.52, "range": "0.24 eV, 59% of their mean size (0.21 eV without RPBE)", "signs": "agree"}, "rates": {"about": "By transition-state theory, at kT/h over the highest in free energy of the top and the two sides, with no tunnelling, diffusion or count of equivalent paths. Where two fragments meet, a constant is per site, and is to be multiplied by both coverages. The adsorbate's atoms vibrate harmonically on a rigid slab, with imaginary modes and those under 50 cm⁻¹ raised to that, which understates the entropy of what is loosely bound.", "°C": [200, 300, 400], "forward": {"rev-vdW-DF2_zero_point_change_to_the_top_eV": -0.11, "rev-vdW-DF2_prefactor_over_the_top_at_300_°C_per_s": "4.7e+12", "log10_rate_constant_per_s": {"rev-vdW-DF2": [7.3, 8.3, 8.9], "r²SCAN+rVV10": [7.5, 8.4, 9.1], "optB88-vdW": [6.9, 8.0, 8.7], "RPBE": [6.3, 7.4, 8.2], "range": [1.2, 1.0, 0.9], "range_without_RPBE": [0.6, 0.4, 0.4]}}, "backward": {"rev-vdW-DF2_zero_point_change_to_the_top_eV": -0.06, "rev-vdW-DF2_prefactor_over_the_top_at_300_°C_per_s": "3.5e+12", "log10_rate_constant_per_s": {"rev-vdW-DF2": [10.3, 10.7, 11.0], "r²SCAN+rVV10": [9.8, 10.3, 10.6], "optB88-vdW": [11.6, 11.8, 11.9], "RPBE": [11.2, 11.4, 11.6], "range": [1.8, 1.5, 1.3], "range_without_RPBE": [1.8, 1.5, 1.3]}}}, "in_rev-vdW-DF2": {"apart": {"Ru(C2H5)Cl3*": "Ru to 1 Al and 2 Ru; C to 1 Ru; H to 1 Ru; Cl to 1 Ru (×3)", "RuCl3*": "Ru to 2 Al and 2 Ru; Cl to 1 Ru; Cl to 2 Ru (×2)", "C2H5*": "C to 1 Al and 2 Ru; H to 1 Ru (×2); C to 1 Ru"}, "along_the_path": {"before": {"eV_against_the_top_on_the_structures_mesh": -0.35, "parting_Ru1–C2_Å": 2.34, "bonded": "Ru to 1 Al and 1 Ru; C to 1 Ru; Cl to 1 Ru (×3)"}, "top": {"eV_against_the_top_on_the_structures_mesh": 0.0, "parting_Ru1–C2_Å": 3.02, "bonded": "Ru to 1 Al and 2 Ru; C to 1 Ru (×2); H to 1 Ru; Cl to 1 Ru (×3)"}, "after": {"eV_against_the_top_on_the_structures_mesh": -0.88, "parting_Ru1–C2_Å": 4.21, "bonded": "Ru to 1 Al and 3 Ru; C to 1 Al and 2 Ru; H to 1 Ru (×2); C to 1 Ru; Cl to 1 Ru (×3)"}}, "at_the_top": {"bonds_to_the_slab_Å": {"Ru1–Al(s)": [2.33], "Ru1–Ru(s)": [2.93, 3.05], "C2–Ru(s)": [2.08], "C5–Ru(s)": [2.49], "H8–Ru(s)": [1.84], "Cl9–Ru(s)": [2.43], "Cl10–Ru(s)": [2.44], "Cl11–Ru(s)": [2.39]}, "own_bonds_Å": {"Ru1–H3": 1.86, "C2–H3": 1.24, "C2–C5": 1.5, "C5–H8": 1.19, "Ru1–Cl9": 2.37, "Ru1–Cl10": 2.39, "Ru1–Cl11": 2.34}, "bader_charge_e": -1.49, "bader_charges_e": {"Ru1": 0.1, "C2": -0.24, "C5": -0.05, "Cl9": -0.48, "Cl10": -0.46, "Cl11": -0.45}, "work_function_eV": {"clean": 4.91, "with_it": 4.78}, "d_band_centre_of_the_bonded_atoms_when_clean_eV": -0.83, "largest_move_of_a_slab_atom_Å": 0.29, "wavenumbers_cm-1": "183i 47 56 75 121 131 146 184 201 204 206 219 251 271 273 306 311 393 619 878 960 1004 1066 1100 1203 1270 1411 1583 1649 1992 2935 2947 3017", "structure_Å": "Ru1 0.00 0.00 2.00; C2 2.91 0.79 1.94; H3 1.77 0.48 2.32; H4 3.55 0.03 2.42; C5 3.18 2.15 2.52; H6 3.74 2.09 3.46; H7 2.27 2.75 2.67; H8 3.91 2.89 1.93; Cl9 -0.49 2.26 2.48; Cl10 -2.31 -0.46 2.42; Cl11 0.54 -2.20 2.56; Al(s) -0.37 -0.03 -0.29; Ru(s) 2.25 0.02 0.12; Ru(s) 0.53 -2.39 0.18; Ru(s) 3.98 2.35 0.17; Ru(s) -1.15 2.42 0.14; Ru(s) -2.95 -0.09 0.09"}}, "notes": ["Past the top further bonds part, to give RuHCl3* + CH3CH*, so the path doesn't end at the equation's products, and any backward rate follows only from detailed balance."], "run_times": ["a search for a fragment's poses with the learned potential PET-MAD (75 atoms): 973 s on 16 vCPUs (Intel Xeon).", "a search for a step's saddles with the learned potential PET-MAD (75 atoms): 1,088 s on 16 vCPUs (Intel Xeon).", "rev-vdW-DF2 search for a saddle and its ends in our DFT code, with the learned potential PET-MAD choosing the steps, 2 runs (75 atoms): 248 to 743 s each on 16 vCPUs (AMD EPYC, Intel Xeon).", "rev-vdW-DF2 relaxation of a slab in our DFT code (64 atoms): 22 s on 16 vCPUs (AMD EPYC).", "rev-vdW-DF2 single point on a slab in our DFT code, with a search for lower electronic states, 3 runs (64 to 75 atoms): 40 to 566 s each on 16 vCPUs (Intel Xeon).", "r²SCAN+rVV10 single point on a slab in our DFT code, with a search for lower electronic states, 2 runs (64 to 75 atoms): 60 to 179 s each on 16 vCPUs (AMD EPYC, Intel Xeon).", "optB88-vdW single point on a slab in our DFT code, with a search for lower electronic states, 2 runs (64 to 75 atoms): 61 to 76 s each on 16 vCPUs (Intel Xeon).", "RPBE single point on a slab in our DFT code, with a search for lower electronic states, 2 runs (64 to 75 atoms): 22 to 95 s each on 16 vCPUs (Intel Xeon).", "searches for saddles and their ends with a learned potential, and not DFT (75 atoms): 22 s on one shared H100.", "rev-vdW-DF2 force constants of an adsorbate by finite differences in our DFT code, 2 runs (75 atoms): 358 to 392 s each on 16 vCPUs (AMD EPYC, Intel Xeon)."]}